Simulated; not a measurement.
{"formula": "FeVTe2", "space_group": "Pmna", "property": "orbital make-up of the electronic states", "method": {"name": "r²SCAN+rVV10, with Löwdin's projections of the states", "program": "our DFT code", "known_error": "In our tests on 61 crystals, our DFT code and VASP agreed within 0.05 eV on a centre and 1 point on a share nine times in ten, but another choice of orbitals often changes a share by 10 to 60% of itself, and typically moves a centre by 0.1 eV, or by 0.3 for an early metal's d and 0.7 for a metal's p."}, "notes": ["Our DFT code projects the states on free atoms' orbitals, made orthogonal by Löwdin's method, and our own script averages over energy, so counts and shares are approximate.", "A shell's centre is the mean energy of the middle 80% of its filled states, over all its element's atoms, and its marks are the means around their 10% and 90% points. Its count includes its share of the bonds, so a formally empty shell has one too.", "Energies are from the Fermi level, and states are counted down to −12 eV, or −17 for V 3d, Te 5s and Te 5p. A shell may have gaps between its marks, so its centre is a mean and needn't be a level. Weight in a distant band can pull a mark far out, and the centre too.", "Densities of states are of both spins, and are converged to about 5%, except beside narrow peaks and in dips. Those at the Fermi level are averaged over about 0.1 eV, so beside a steep edge they take in its tail.", "The rest of the states lies in shells that aren't named, such as most elements' outer s, or in no orbital, as between the atoms. Most metals' empty p shells aren't projected on, so their neighbours' counts and shares take in part of that weight.", "These states are calculated without spin–orbit coupling, which would split Te 5p.", "The remaining notes are on the crystal's structure and ground state.", "The ground state's band edges weren't searched for again with spin–orbit coupling, so its gap with that may be too wide. The ground state's two gaps alone don't show whether spin–orbit coupling has inverted the bands.", "r²SCAN+rVV10 can give a metal moments that are too large, or that the real one lacks, and can choose the wrong order.", "r²SCAN puts the magnetic metals Cr, Fe and Co too low in energy beside many of their compounds, so this crystal's energy above the hull may be too high."], "caution": "The crystal's structure or ground state is in some doubt; see the notes after the results.", "values": {"filled_shells": {"Fe 3d": {"electrons_per_atom": 6.7, "centre_eV": -3.2, "lower_mark_eV": -4.9, "upper_mark_eV": -1.0}, "V 3d": {"electrons_per_atom": 3.9, "centre_eV": -1.84, "lower_mark_eV": -4.3, "upper_mark_eV": -0.6}, "Te 5s": {"electrons_per_atom": 1.8, "centre_eV": -11.7, "lower_mark_eV": -12.5, "upper_mark_eV": -7.7}, "Te 5p": {"electrons_per_atom": 4.4, "centre_eV": -3.33, "lower_mark_eV": -5.4, "upper_mark_eV": -1.2}}, "states_at_the_fermi_level_per_eV_per_atom": 0.12, "mean_states_per_eV_per_atom_in_ranges_from_the_fermi_level": {"−1.5 to 0 eV": 0.74, "−0.3 to 0 eV": 0.19, "0 to 0.3 eV": 0.19, "0 to 1.5 eV": 0.79}, "shares_at_the_fermi_level_percent": {"V 3d": 46, "Fe 3d": 36, "Te 5p": 11, "Te 5s": 1, "the rest": 6}, "states_at_the_fermi_level_per_eV_per_atom_of_its_element": {"Fe 3d": 0.18, "V 3d": 0.23, "Te 5s": 0.002, "Te 5p": 0.028}}, "structure": {"cell": {"a": 8.192, "b": 7.273, "c": 6.369}, "sites": [["Fe", "4h", 0, 0.1178, 0.1254], ["V", "4e", 0.2951, 0, 0], ["Te", "4g", 0.25, 0.3099, 0.25], ["Te", "4h", 0, 0.2162, 0.7274]], "relaxed_in": "r²SCAN+rVV10", "starting_structure": "a calculated one from the Open Quantum Materials Database"}, "ground_state": {"method": "r²SCAN+rVV10", "program": "our DFT code", "energy_above_hull_meV_per_atom": 67, "magnetic_order": "antiferromagnetic", "kind_of_order_is_decided_in_this_method": false}, "notes_on_the_results": {"notes": ["Within 1.5 eV of the Fermi level the density of states, per eV and atom and averaged over about 0.1 eV, is highest (1.64) at +1.30 eV. Within 1.5 eV of the Fermi level it is lowest (0.12) at +0.05 eV.", "The remaining notes are on the crystal's structure and ground state.", "Another structure of this formula, one from Alexandria in space group P2_1/c, lies 19 meV per atom below the crystal.", "The magnetic order is undecided, since the lowest states are too close to rank with confidence.", "The ground state's bands, in r²SCAN+rVV10, touch or overlap only slightly, and that functional can close a real gap."]}, "run_times": {"this_property": ["Our DFT code, r²SCAN+rVV10 single point with density of states (32 atoms, 90 k-points, 440-point k-mesh for the density of states, spin-polarised): 3.3 min on 16 vCPUs (AMD EPYC)."]}}